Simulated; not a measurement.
{"formula": "SrMg2Hf2O7", "space_group": "I4/mmm", "property": "orbital make-up of the electronic states", "method": {"name": "r²SCAN, with Löwdin's projections of the states", "program": "our DFT code", "known_error": "In our tests on 61 crystals, our DFT code and VASP agreed within 0.05 eV on a centre and 1 point on a share nine times in ten, but another choice of orbitals often changes a share by 10 to 60% of itself, and typically moves a centre by 0.1 eV, or by 0.3 for an early metal's d and 0.7 for a metal's p."}, "notes": ["Our DFT code projects the states on free atoms' orbitals, made orthogonal by Löwdin's method, and our own script averages over energy, so counts and shares are approximate.", "A shell's centre is the mean energy of the middle 80% of its filled states, over all its element's atoms, and its marks are the means around their 10% and 90% points. Its count includes its share of the bonds, so a formally empty shell has one too.", "What a shell has below the lowest energy that is counted, as in the 2s bands of N, O and F, is left out, so its count can be short.", "Energies are from the valence-band top, and states are counted down to −12 eV. A shell may have gaps between its marks, so its centre is a mean and needn't be a level. Weight in a distant band can pull a mark far out, and the centre too.", "The shares of the highest filled and the lowest empty state are means over any states that are degenerate with them. Those within 0.3 eV can differ, since a flatter band nearby can outweigh that state.", "The rest of the states lies in shells that aren't named, such as most elements' outer s, or in no orbital, as between the atoms. Most metals' empty p shells aren't projected on, so their neighbours' counts and shares take in part of that weight.", "The empty d shell of Sr is projected on for the shares, and not for the counts.", "The d shell of Sr is wide enough to take in part of the neighbours' states, so its weight in the filled states can be too high.", "These states are calculated without spin–orbit coupling, which would split Hf 5d.", "The remaining notes are on the crystal's structure and ground state.", "The gap in r²SCAN is typically 20 to 30% too narrow, by our tests."], "structure": {"cell": {"a": 4.136, "c": 17.422}, "sites": [["Sr", "2a", 0, 0, 0], ["Mg", "4d", 0, 0.5, 0.25], ["Hf", "4e", 0, 0, 0.3838], ["O", "2b", 0, 0, 0.5], ["O", "4e", 0, 0, 0.263], ["O", "8g", 0, 0.5, 0.1196]], "relaxed_in": "r²SCAN", "starting_structure": "a calculated one from the Alexandria database"}, "values": {"filled_shells": {"Hf 5d": {"electrons_per_atom": 1.8, "centre_eV": -3.41, "lower_mark_eV": -4.6, "upper_mark_eV": -1.9}, "O 2p": {"electrons_per_atom": 5.2, "centre_eV": -2.38, "lower_mark_eV": -4.2, "upper_mark_eV": -0.9}}, "shares_within_0.3_eV_of_the_valence_band_top_percent": {"O 2p": 98, "Sr 4d": 1, "the rest": 1}, "shares_within_0.3_eV_of_the_conduction_band_bottom_percent": {"Hf 5d": 83, "Sr 4d": 10, "O 2p": 5, "the rest": 2}, "shares_of_the_highest_filled_state_percent": {"O 2p": 99, "the rest": 1}, "shares_of_the_lowest_empty_state_percent": {"Hf 5d": 86, "Sr 4d": 13, "the rest": 1}}, "ground_state": {"method": "r²SCAN", "program": "our DFT code", "energy_above_hull_meV_per_atom": 74, "magnetic_order": "none"}, "run_times": {"this_property": ["Our DFT code, r²SCAN single point with density of states, 2 runs (12 atoms, 6×6×6 k-mesh, 14×14×14 k-mesh for the density of states): 10 to 17 s each on 16 vCPUs (AMD EPYC).", "Of these, the runs added for the analysis of the shells (methods run: r²SCAN) used 2.7 vCPU-minutes.", "Of these, the runs added for the analysis of the band edges (methods run: r²SCAN) used 4.5 vCPU-minutes.", "A calculation may also rest on runs that weren't added for it."]}}